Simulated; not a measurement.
{"formula": "Li2PdO2", "space_group": "Immm", "property": "point defect", "of": {"defect": "Zn on Li's site"}, "method": {"name": "r²SCAN supercell at one k-point, searched from several starting structures in PBEsol, corrected for its size, and set against HSE06's band edges", "program": "VASP 6.6.1, with our DFT code for the band edges and the permittivity, and pydefect 0.10.1 for the correction"}, "notes": ["Charges from +1 to −1 were calculated, in a supercell of 80 atoms whose images lie 9.6 Å apart. There, at one mean-value k-point, away from Γ, VASP relaxed eleven defect structures with PBEsol, and then, with r²SCAN, the best at each charge that the defect held. A relaxation stops, often at its first step in the second functional, once it is predicted to gain under 4 meV more in the first or 8 meV in the second, and that gain is counted. One that runs out of steps may have up to 50 meV left. The size correction (after Kumagai and Oba) uses a static permittivity of 5.7 to 14.4 by axis.", "Only the nearest neighbours are listed, so longer bonds may be left out. In such a compound of Pd, HSE06's gap may be too wide as well as too narrow, and the levels' depths err with it. The edges' error also passes into the formation energies of charged states, and of those with a shallow or localised carrier.", "The remaining notes are on the crystal's structure and ground state.", "In our tests on compounds of Rh, Ir, Pd, Pt or Au with oxygen or a halogen, the gap in r²SCAN was typically 30 to 50% narrower than HSE06's, which may itself be too wide."], "caution": "Some of these results are doubtful; see the notes after them.", "values": {"host_band_gap_eV": 3.2, "stable_charges": [1, 0], "further_charges_may_be_stable": true, "transition_levels": [{"charges": "+1/0", "above_valence_band_eV": 2.18, "below_conduction_band_eV": 1.01, "kind": "electron localised at the defect"}], "formation_energy_with_fermi_level_at_valence_band_top_eV": {"+1": -0.25, "0": 1.94}, "formation_energy_with_fermi_level_in_mid_gap_eV": 1.35, "growth_for_these_energies": {"favours_the_defect": "most", "chemical_potentials_from_elements_at_0_K_eV": {"Zn": -1.83, "Li": -2.3}, "in_equilibrium_with": ["elemental Pd", "solid ZnO from the Materials Project"]}, "unpaired_electrons": {"+1": 0, "0": 1}, "capture_of_a_carrier": {"charge_before": 0, "captures": "hole", "zero_phonon_line_eV": 2.18, "relaxation_energy_eV": 0.84, "mean_phonon_energy_meV": 61, "huang_rhys_factor": 13.7, "classical_barrier_to_nonradiative_capture_eV": 0.54, "emission_peak_if_radiative_eV": 1.34, "emission_width_at_300_K_eV": 0.59}}, "structure": {"cell": {"a": 2.991, "b": 3.743, "c": 9.203}, "sites": [["Li", "4i", 0, 0, 0.2992], ["Pd", "2a", 0, 0, 0], ["O", "4j", 0.5, 0, 0.1509]], "relaxed_in": "r²SCAN", "starting_structure": "a measured one from the Crystallography Open Database"}, "ground_state": {"method": "r²SCAN", "program": "our DFT code", "energy_above_hull_meV_per_atom": 0, "magnetic_order": "none"}, "notes_on_the_results": {"notes": ["Aligned by the mean electrostatic potential, HSE06's valence-band top lies 0.96 eV below r²SCAN's, and its conduction-band bottom 0.66 eV above r²SCAN's, whose gap is 1.57 eV with the supercell's settings. Unless it is said below, a deep level stays put while those edges move, so its depth changes by that edge's shift.", "At the level (+1/0) the electron is localised on a single Pd (one with 4 O neighbours). Its energy is taken from the orbital that it fills, in the distorted cell with that orbital empty, since r²SCAN would spread it out, and moves with the conduction-band bottom from r²SCAN to HSE06. It isn't known whether the defect can turn negative, since no starting structure put a second electron into the first one's distortion.", "At a charge of +1, it has 4 O at 1.91 to 2.11 Å, where Li had 4 O at 1.93 to 2.02 Å. At a charge of 0 the defect has the localised electron. 58% of its orbital is on one Pd, with 34% in all on four O nearby. The Pd's 4 bonds to O, of 2.02 to 2.06 Å, lengthen by between 0.12 and 0.15 Å.", "At a charge of 0 the defect can capture a hole from the valence-band top, which frees 2.18 eV. The atoms then move, by 1.6 amu^½ Å in mass-weighted distance, and give 0.84 eV to phonons, so the emission peaks at 1.34 eV. Of that relaxation, 0.20 eV is the correction for the cell's size, mostly for the ions' polarisation beyond it. The motion and its forces are only those within the cell. By the forces that set off that motion, the phonons' mean energy is 61 meV, and so the Huang–Rhys factor is 14. That makes the band 0.53 eV wide at half its height in the cold, and 0.59 eV at 300 K. The two states' parabolas cross 0.54 eV up, which is the classical barrier to capture without light. Any error in HSE06's gap passes into these energies. Stiff modes rule the phonons' mean energy, so the Huang–Rhys factor is a lower bound. The hole is taken from its band's edge, though by this method it first traps itself in this crystal, by perhaps 0.23 eV, which would lower the zero-phonon line by as much. In our tests in GaN, this method's emission peaks were 0.15 to 0.9 eV too low.", "At a charge of −1 the extra electrons spread widely from each of the search's usual starting structures that settled in PBEsol, whose conduction band lies too low. So four distorted starting structures were relaxed again at a k-point where that band lies 0.31 eV higher. None gave a settled structure with those electrons localised in the gap. A DX centre isn't ruled out.", "By this method an electron also traps itself in the perfect crystal, by 0.45 eV, so no more than the rest of its depth binds it to the defect.", "O₂ is taken as no richer than at 1000 K and 1 bar, and all else is at 0 K. With the Fermi level less than 0.25 eV above the valence-band top its energy is below zero, so it would form until it had pushed the Fermi level back."], "on_the_method": {"known_error": "Twenty donors' levels were 0.15 eV from measured ones on average, but the seven deeper than 0.1 eV were 0.4 off and the worst 1.4; formation energies were 0.5 eV off for Schottky and Frenkel pairs, nearly all in halides, and a like calculation of neutral oxygen vacancies was 0.8 eV off."}}, "run_times": {"this_property": ["Our DFT code, r²SCAN single point (5 atoms, 200 k-points): 5 s on 4 vCPUs (AMD EPYC).", "Our DFT code, HSE06 single point with band energies (5 atoms, 243 k-points, bands at 6 k-points): 20 s on 16 vCPUs (AMD EPYC).", "Our DFT code, r²SCAN single point with band energies (5 atoms, 384 k-points, bands at 4 k-points): 7 s on 4 vCPUs (AMD EPYC).", "Our DFT code, r²SCAN DFPT Γ-point phonons, permittivity and Born charges with their ground state (5 atoms, 320 k-points, further k-points of its own for the field's response): 16 s on 16 vCPUs (AMD EPYC).", "pydefect, finite-size charge corrections, 16 runs: 2 to 5 s each on 4 vCPUs, summing to 47 s.", "Its runs, timed or not, include those on the perfect crystal, and any on an element, but not those behind its hull of competing phases."]}}